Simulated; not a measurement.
{"formula": "EuCuAs", "space_group": "P6_3/mmc", "property": "magnetic ordering temperature, exchange couplings and magnons", "method": {"name": "r²SCAN+U (U = 5.4 eV on Eu) linear response, with a classical Monte Carlo", "program": "The DFT code and UppASD 6.0.2"}, "notes": ["These values belong to the calculated collinear order, which may well not be the real one, and another order would have others.", "The spins are turned slightly, with all the electrons free to relax, and the energy is mapped on E = −Σ J e·e over pairs of unit vectors, so a positive J favours parallel spins.", "The model leaves out anisotropy, which can hold a collinear order against a small gain.", "The Curie–Weiss temperature is much rougher than an ordering temperature, and can have the wrong sign where couplings compete.", "A coupling's neighbours are the number of such pairs that an atom of its first site has, on average.", "The remaining notes are on the crystal's structure and ground state.", "r²SCAN puts Eu's filled 4f levels too high, which narrows the gap of a compound of divalent Eu or closes it, and its volume can be 5% too small.", "r²SCAN can choose the wrong magnetic order in a metal."], "caution": "Some of these results are doubtful; see the notes after them.", "structure": {"cell": {"a": 4.184, "c": 8.326}, "sites": [["Eu", "2a", 0, 0, 0], ["Cu", "2c", "1/3", "2/3", 0.25], ["As", "2d", "1/3", "2/3", 0.75]], "relaxed_in": "r²SCAN", "starting_structure": "a calculated one from the Materials Project"}, "values": {"curie_temperature_K": null, "mean_field_temperature_K": null, "curie_weiss_temperature_K": 16, "model_keeps_the_order": false, "magnon_bandwidth_meV": null, "mean_spins_with_what_they_induce_μB": {"Eu": 7.01}, "chief_couplings": [{"pair": "Eu–Eu", "distance_Å": 4.16, "neighbours": 2, "J_meV": 0.24}, {"pair": "Eu–Eu", "distance_Å": 4.18, "neighbours": 6, "J_meV": 0.71}, {"pair": "Eu–Eu", "distance_Å": 5.9, "neighbours": 12, "J_meV": -0.18}, {"pair": "Eu–Eu", "distance_Å": 7.25, "neighbours": 6, "J_meV": -0.1}, {"pair": "Eu–Eu", "distance_Å": 8.36, "neighbours": 12, "J_meV": 0.14}, {"pair": "Eu–Eu", "distance_Å": 8.36, "neighbours": 6, "J_meV": 0.05}]}, "measured": ["The measured magnetic order of its Eu atoms is antiferromagnetic, a planar helix with a period of about four layers, at 2 K, by spherical neutron polarimetry, on a single crystal (Soh et al., arXiv:2305.00295, 2023).", "A real order can be non-collinear, or repeat over a longer distance than any of the few arrangements that are calculated."], "ground_state": {"method": "r²SCAN", "program": "dft", "energy_above_hull_meV_per_atom": 0, "magnetic_order": "ferromagnetic"}, "notes_on_the_results": {"notes": ["Europium's couplings are weak, so they can be sensitive to the PAW data, to the U, and to the orbitals on which that acts, which here are orthogonalised pseudo-atomic ones.", "In this calculation it is a metal.", "All of one atom's couplings add up to: Eu +4.22 meV. The model fades them out between 12 and 24 Å, and each sum is of the faded ones, though the chief couplings are given whole.", "Cooled in UppASD, the model ends in a spiral with a period of about 18 Å, 0.14 meV per spin below this order. That gain is 6.3% of the cooled state's energy. In that state the Eu–Eu pairs at 5.90 Å that are parallel in this order have a mean cosine of +0.14, and the Eu–Eu pairs at 8.36 Å that are parallel in this order have a mean cosine of +0.43.", "In a classical Monte Carlo (UppASD) the cooled state orders at 12 K, against 17 K in mean field. Since that state isn't the collinear order that was calculated, neither of its temperatures is given as a value. Couplings from small turns may not hold so far from the calculated order, so they suggest only that turning some spins would lower it.", "The response is on a k-mesh of 864 points, with a smearing of 0.1 eV.", "A metal's distant couplings converge slowly. In our test on 142 metals of up to 16 atoms, by the force theorem, a k-mesh 1.5 times as fine, with the couplings faded out by 36 Å, changed the mean-field temperature by a median 1%. It changed those stiffnesses and magnon speeds that we would give as values by a median 3%, and one in ten by over 14%, and it reversed the order's stability against small turns in 9 of the metals."]}, "run_times": {"this_property": ["r²SCAN+U single point (6 atoms, 196 k-points, spin-polarised, light settings): 12 s on 4 vCPUs (AMD EPYC).", "r²SCAN+U single point with exchange couplings (6 atoms, 864 k-points, spin-polarised): 7.6 min on 8 vCPUs (Intel Xeon).", "UppASD, classical Heisenberg Monte Carlo temperature scan with the model's ground state (2 spins and 934 couplings per cell, supercells of some thousands of spins): 18 min on 2 vCPUs (AMD EPYC).", "Together these used 97 vCPU-minutes."]}}